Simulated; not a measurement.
{"formula": "WO(P2O7)", "space_group": "Pnma", "property": "phonon spectrum", "method": {"name": "harmonic phonons by finite displacements in r²SCAN+rVV10", "program": "Our DFT code for the forces and phonopy 4.13 for the interpolation, with our own scripts for the force constants and sums", "known_error": "In our tests of r²SCAN, 11 of 136 crystals with a measured structure had an imaginary mode, and in 7 crystals whose lowest mode was at 20i to 73i cm⁻¹, VASP's lay within 9 cm⁻¹ of it."}, "notes": ["The force constants are from frozen waves at 8 distinct wavevectors, on a superlattice that is at least 10 Å across.", "The LO–TO splitting is from Born charges and ε∞ found by perturbation theory in our DFT code with r²SCAN.", "The optical frequencies at Γ are without the shift of the longitudinal modes.", "The zone's boundary is listed only where a wave doubles the cell.", "The dispersion's lines are in the reciprocal axes of the conventional cell, and run from Γ up to the wave that doubles the primitive cell. A point with * is interpolated, which is least sure for the lowest branches, and can make a real mode imaginary. At ζ = 0 the longitudinal modes have their shift for that direction. A mode with * that lies below the lowest calculated one may be the interpolation's own error. Only the lowest and the highest modes are listed, and … stands for the rest.", "A negative frequency is an imaginary one.", "Wavevectors q are in the reciprocal axes of the conventional cell.", "The values leave out spin–orbit coupling.", "The remaining notes are on the crystal's structure and ground state.", "A real form can lie above another if it is made at high pressure or temperature. DFT can also misrank two forms, as r²SCAN puts rutile above anatase, and hcp Co above bcc.", "The gap in r²SCAN+rVV10 is typically 20 to 30% too narrow, by our tests."], "caution": "Some of these results are doubtful; see the notes after them.", "structure": {"cell": {"a": 16.354, "b": 5.164, "c": 6.64}, "sites": [["W", "4c", 0.1254, 0.25, 0.1158], ["P", "4c", 0.3333, 0.25, 0.2854], ["P", "4c", 0.4254, 0.25, 0.9001], ["O", "4c", 0.0131, 0.25, 0.6371], ["O", "4c", 0.0243, 0.25, 0.0697], ["O", "4c", 0.2546, 0.25, 0.173], ["O", "4c", 0.4065, 0.25, 0.134], ["O", "8d", 0.1248, 0.5143, 0.318], ["O", "8d", 0.1556, 0.5104, 0.9171]], "relaxed_in": "r²SCAN+rVV10", "starting_structure": "a calculated one from the Materials Project"}, "values": {"has_imaginary_modes": true, "most_imaginary_frequency_cm-1": -34, "most_imaginary_at": "q = (0, 0, 1/2)", "highest_frequency_cm-1": 1347, "optical_frequencies_at_gamma_cm-1": [16, 36, 50, 50, 54, 56, 57, 57, 69, 74, 79, 82, 85, 85, 102, 119, 119, 128, 148, 158, 159, 176, 193, 194, 195, 205, 206, 207, 207, 221, 222, 223, 238, 241, 246, 250, 254, 257, 258, 262, 265, 266, 267, 270, 272, 280, 294, 295, 300, 302, 303, 313, 327, 349, 359, 360, 363, 364, 371, 378, 382, 417, 418, 419, 420, 421, 422, 429, 430, 434, 435, 441, 443, 489, 490, 490, 503, 542, 544, 554, 555, 567, 569, 572, 574, 608, 609, 609, 613, 614, 614, 615, 619, 749, 752, 756, 763, 849, 849, 851, 851, 944, 944, 945, 945, 989, 989, 991, 991, 1023, 1036, 1041, 1048, 1101, 1115, 1117, 1127, 1151, 1152, 1153, 1155, 1190, 1193, 1249, 1310, 1322, 1324, 1331, 1345], "highest_longitudinal_frequency_at_gamma_cm-1": 1347, "frequencies_at_zone_boundary_cm-1": {"q = (0, 0, 1/2)": [-34, -34, -9, -9, 56, 56, 59, 59, 69, 69, 74, 74, 86, 86, 97, 97, 119, 119, 139, 139, 144, 144, 148, 148, 163, 163, 180, 180, 196, 196, 198, 198, 226, 226, 229, 229, 258, 258, 260, 260, 265, 265, 271, 271, 276, 276, 288, 288, 300, 300, 302, 302, 322, 322, 324, 324, 349, 349, 355, 355, 362, 362, 370, 370, 386, 386, 408, 408, 425, 425, 427, 427, 458, 458, 463, 463, 511, 511, 517, 517, 545, 545, 551, 551, 588, 588, 590, 590, 594, 594, 600, 600, 610, 610, 611, 611, 749, 749, 756, 756, 850, 850, 851, 851, 990, 990, 990, 990, 1000, 1000, 1022, 1022, 1040, 1040, 1054, 1054, 1090, 1090, 1127, 1127, 1150, 1150, 1162, 1162, 1236, 1236, 1259, 1259, 1325, 1325, 1327, 1327], "q = (1/2, 0, 1/2)": [-34, -34, -11, -11, 55, 55, 59, 59, 69, 69, 72, 72, 87, 87, 99, 99, 119, 119, 138, 138, 145, 145, 145, 145, 164, 164, 179, 179, 197, 197, 197, 197, 228, 228, 228, 228, 260, 260, 261, 261, 267, 267, 268, 268, 274, 274, 293, 293, 299, 299, 301, 301, 322, 322, 323, 323, 351, 351, 353, 353, 362, 362, 370, 370, 386, 386, 408, 408, 425, 425, 427, 427, 460, 460, 462, 462, 512, 512, 516, 516, 545, 545, 551, 551, 588, 588, 590, 590, 594, 594, 600, 600, 610, 610, 610, 610, 749, 749, 756, 756, 849, 849, 851, 851, 990, 990, 990, 990, 1000, 1000, 1020, 1020, 1046, 1046, 1049, 1049, 1092, 1092, 1127, 1127, 1153, 1153, 1158, 1158, 1237, 1237, 1259, 1259, 1326, 1326, 1327, 1327], "q = (1/2, 0, 0)": [22, 22, 28, 28, 37, 37, 39, 39, 55, 55, 68, 68, 76, 76, 84, 84, 96, 96, 109, 109, 151, 151, 155, 155, 180, 180, 197, 197, 207, 207, 210, 210, 218, 218, 234, 234, 249, 249, 255, 255, 255, 255, 262, 262, 268, 268, 268, 268, 290, 290, 297, 297, 305, 305, 322, 322, 352, 352, 363, 363, 369, 369, 380, 380, 417, 417, 420, 420, 422, 422, 430, 430, 435, 435, 443, 443, 490, 490, 504, 504, 543, 543, 555, 555, 568, 568, 573, 573, 608, 608, 610, 610, 614, 614, 618, 618, 753, 753, 762, 762, 849, 849, 851, 851, 944, 944, 945, 945, 989, 989, 991, 991, 1037, 1037, 1045, 1045, 1116, 1116, 1127, 1127, 1151, 1151, 1156, 1156, 1192, 1192, 1309, 1309, 1323, 1323, 1346, 1346], "q = (1/2, 1/2, 1/2)": [60, 60, 60, 60, 70, 70, 70, 70, 100, 100, 100, 100, 126, 126, 126, 126, 139, 139, 139, 139, 169, 169, 169, 169, 176, 176, 176, 176, 216, 216, 216, 216, 238, 238, 238, 238, 267, 267, 267, 267, 281, 281, 281, 281, 288, 288, 288, 288, 314, 314, 314, 314, 318, 318, 318, 318, 328, 328, 328, 328, 354, 354, 354, 354, 387, 387, 387, 387, 438, 438, 438, 438, 449, 449, 449, 449, 502, 502, 502, 502, 539, 539, 539, 539, 587, 587, 587, 587, 609, 609, 609, 609, 627, 627, 627, 627, 746, 746, 746, 746, 916, 916, 916, 916, 930, 930, 930, 930, 1033, 1033, 1033, 1033, 1084, 1084, 1084, 1084, 1120, 1120, 1120, 1120, 1146, 1146, 1146, 1146, 1240, 1240, 1240, 1240, 1313, 1313, 1313, 1313], "q = (0, 1/2, 1/2)": [60, 60, 62, 62, 66, 66, 73, 73, 99, 99, 99, 99, 126, 126, 127, 127, 130, 130, 151, 151, 166, 166, 170, 170, 175, 175, 176, 176, 210, 210, 220, 220, 237, 237, 240, 240, 265, 265, 268, 268, 281, 281, 281, 281, 286, 286, 290, 290, 313, 313, 314, 314, 317, 317, 318, 318, 328, 328, 329, 329, 349, 349, 359, 359, 384, 384, 389, 389, 436, 436, 441, 441, 448, 448, 451, 451, 501, 501, 502, 502, 538, 538, 539, 539, 585, 585, 589, 589, 607, 607, 611, 611, 626, 626, 628, 628, 746, 746, 747, 747, 916, 916, 916, 916, 929, 929, 930, 930, 1032, 1032, 1034, 1034, 1083, 1083, 1084, 1084, 1119, 1119, 1120, 1120, 1144, 1144, 1149, 1149, 1237, 1237, 1242, 1242, 1312, 1312, 1313, 1313], "q = (0, 1/2, 0)": [75, 75, 79, 79, 81, 81, 84, 84, 111, 111, 115, 115, 125, 125, 128, 128, 154, 154, 160, 160, 174, 174, 174, 174, 187, 187, 190, 190, 214, 214, 214, 214, 236, 236, 237, 237, 260, 260, 262, 262, 272, 272, 274, 274, 286, 286, 292, 292, 304, 304, 308, 308, 320, 320, 321, 321, 326, 326, 328, 328, 386, 386, 386, 386, 399, 399, 399, 399, 421, 421, 421, 421, 444, 444, 446, 446, 476, 476, 478, 478, 548, 548, 549, 549, 591, 591, 594, 594, 597, 597, 603, 603, 620, 620, 620, 620, 753, 753, 753, 753, 913, 913, 913, 913, 943, 943, 944, 944, 1032, 1032, 1033, 1033, 1072, 1072, 1081, 1081, 1118, 1118, 1126, 1126, 1142, 1142, 1151, 1151, 1242, 1242, 1248, 1248, 1314, 1314, 1318, 1318], "q = (1/2, 1/2, 0)": [79, 79, 79, 79, 81, 81, 81, 81, 113, 113, 113, 113, 126, 126, 126, 126, 158, 158, 158, 158, 173, 173, 173, 173, 189, 189, 189, 189, 214, 214, 214, 214, 237, 237, 237, 237, 261, 261, 261, 261, 273, 273, 273, 273, 289, 289, 289, 289, 306, 306, 306, 306, 320, 320, 320, 320, 327, 327, 327, 327, 386, 386, 386, 386, 399, 399, 399, 399, 421, 421, 421, 421, 445, 445, 445, 445, 477, 477, 477, 477, 549, 549, 549, 549, 592, 592, 592, 592, 601, 601, 601, 601, 620, 620, 620, 620, 753, 753, 753, 753, 913, 913, 913, 913, 943, 943, 943, 943, 1032, 1032, 1032, 1032, 1076, 1076, 1076, 1076, 1123, 1123, 1123, 1123, 1146, 1146, 1146, 1146, 1245, 1245, 1245, 1245, 1316, 1316, 1316, 1316]}, "dispersion_cm-1": {"(ζ, 0, 0)": {"ζ = 0": [0, 0, 0, 16, 36, 50, 50, 54, 56, 57, 57, 69, 74, 79, 82, 85, 85, "…", 1310, 1322, 1324, 1345, 1347], "ζ = 1/4*": [14, 15, 18, 19, 36, 44, 45, 49, 55, 56, 62, 72, 72, 78, 82, "…", 1309, 1322, 1324, 1345, 1347], "ζ = 1/2": [22, 22, 28, 28, 37, 37, 39, 39, 55, 55, 68, 68, 76, 76, 84, 84, 96, 96, 109, 109, 151, 151, 155, 155, 181, 181, 197, 197, 207, 207, "…", 1156, 1156, 1192, 1192, 1309, 1309, 1323, 1323, 1346, 1346]}, "(0, ζ, 0)": {"ζ = 0": [0, 0, 0, 16, 36, 50, 50, 54, 56, 57, 57, 69, 74, 79, 82, 85, 85, "…", 1310, 1322, 1324, 1331, 1345], "ζ = 1/24*": [-4, 7, 20, 24, 42, 48, 50, 55, 61, 62, 63, 68, 76, 80, 80, "…", 1309, 1322, 1324, 1331, 1344], "ζ = 1/4*": [43, 46, 54, 55, 57, 73, 80, 83, 94, 103, 107, 110, 113, 114, 124, "…", 1283, 1317, 1317, 1324, 1332], "ζ = 1/2": [75, 75, 79, 79, 81, 81, 84, 84, 111, 111, 115, 115, 125, 125, 128, 128, 154, 154, 160, 160, 174, 174, 174, 174, 187, 187, 190, 190, 214, 214, "…", 1151, 1151, 1242, 1242, 1248, 1248, 1314, 1314, 1318, 1318]}, "(0, 0, ζ)": {"ζ = 0": [0, 0, 0, 16, 36, 50, 50, 54, 56, 57, 57, 69, 74, 82, 82, 85, 85, "…", 1310, 1322, 1324, 1331, 1345], "ζ = 1/4*": [-18, 25, 26, 33, 37, 50, 54, 54, 59, 65, 69, 69, 69, 80, 82, 87, "…", 1290, 1321, 1323, 1331, 1338], "ζ = 11/24*": [-35, -31, -13, 9, 53, 58, 58, 59, 67, 70, 72, 76, 81, 89, 90, "…", 1263, 1325, 1325, 1327, 1328], "ζ = 1/2": [-34, -34, -9, -9, 55, 55, 59, 59, 69, 69, 74, 74, 86, 86, 97, 97, 119, 119, 139, 139, 144, 144, 148, 148, 163, 163, 180, 180, 196, 196, "…", 1162, 1162, 1236, 1236, 1259, 1259, 1325, 1325, 1327, 1327]}}, "density_of_states": {"bin_width_cm-1": 100, "percent_of_modes": [9, 13, 16, 13, 9, 7, 6, 3, 2, 4, 6, 6, 3, 3], "percent_imaginary": 0.1}, "mean_frequency_cm-1": null, "zero_point_energy_meV_per_atom": null, "vibrational_entropy_J_per_K_mol_atoms": null, "isochoric_heat_capacity_J_per_K_mol_atoms": null}, "ground_state": {"method": "r²SCAN+rVV10", "program": "our DFT code", "energy_above_hull_meV_per_atom": 14, "magnetic_order": "none"}, "notes_on_the_results": {"notes": ["There are imaginary modes at 2 of the 8 wavevectors that were calculated. The lowest calculated mode is 34i cm⁻¹ at q = (0, 0, 1/2). It has 94% of its kinetic energy on O. O moves furthest. So the crystal would distort at 0 K, unless zero-point motion prevents it. Heat can make such a structure stable, which harmonic phonons can't show.", "The sums over the modes don't count as values, since they need every mode to be real. With every imaginary mode taken as a real one of the same size, the sums over the zone give a mean frequency of 516 cm⁻¹, a zero-point energy of 95.9 meV per atom, and at 298 K an entropy of 16.6 and a heat capacity of 15.8 J/(K·mol of atoms). The lowest gap in the spectrum runs from 463 to 476 cm⁻¹.", "The remaining notes are on the crystal's structure and ground state.", "The crystal lies 14 meV per atom above another structure of this formula, one from the Materials Project in space group C2/m."]}, "run_times": {"this_property": ["Our DFT code, r²SCAN+rVV10 single point, 170 runs: from 20 s (44 atoms, 48 k-points) to 95 s (88 atoms, 24 k-points) on 16 vCPUs, summing to 2.2 h.", "Our DFT code, r²SCAN DFPT permittivity and Born charges with their ground state (44 atoms, 24 k-points, further k-points of its own for the field's response): 86 s on 16 vCPUs (AMD EPYC).", "phonopy, phonon spectrum and thermal properties from given force constants (44 atoms): 10 s on 4 vCPUs (AMD EPYC).", "phonopy, phonon density of states from given force constants (44 atoms): 4 s on 4 vCPUs (AMD EPYC).", "phonopy, phonon dispersion from given force constants (44 atoms): 2 s on 4 vCPUs (AMD EPYC).", "Together these used 35 vCPU-hours."]}}